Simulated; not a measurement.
{"formula": "CsLaTeBr2", "space_group": "Cmcm", "property": "orbital make-up of the electronic states", "method": {"name": "r²SCAN+rVV10, with Löwdin's projections of the states", "program": "our DFT code", "known_error": "In our tests on 61 crystals, our DFT code and VASP agreed within 0.05 eV on a centre and 1 point on a share nine times in ten, but another choice of orbitals often changes a share by 10 to 60% of itself, and typically moves a centre by 0.1 eV, or by 0.3 for an early metal's d and 0.7 for a metal's p."}, "notes": ["Our DFT code projects the states on free atoms' orbitals, made orthogonal by Löwdin's method, and our own script averages over energy, so counts and shares are approximate.", "A shell's centre is the mean energy of the middle 80% of its filled states, over all its element's atoms, and its marks are the means around their 10% and 90% points. Its count includes its share of the bonds, so a formally empty shell has one too.", "Energies are from the valence-band top, and states are counted down to −12 eV, or −17 for Cs 5p, La 5d, Te 5s, Te 5p and Br 4p. A shell may have gaps between its marks, so its centre is a mean and needn't be a level. Weight in a distant band can pull a mark far out, and the centre too.", "The shares of the highest filled and the lowest empty state are means over any states that are degenerate with them. Those within 0.3 eV can differ, since a flatter band nearby can outweigh that state.", "The rest of the states lies in shells that aren't named, such as most elements' outer s, or in no orbital, as between the atoms. Most metals' empty p shells aren't projected on, so their neighbours' counts and shares take in part of that weight.", "The empty d shell of Cs isn't projected on, so the other atoms' shares take in part of that weight.", "The d shell of La is wide enough to take in part of the neighbours' states, so its weight in the filled states can be too high.", "The f shell of La is empty in the free atom, so its count is mixed in from other states, and its weight in the filled states depends much on the projection.", "r²SCAN puts the empty f levels of La too low, so their share of the lowest empty states can be too high.", "These states are calculated without spin–orbit coupling, which would split Br 4p, Cs 5p and Te 5p.", "The remaining notes are on the crystal's structure and ground state.", "The gap in r²SCAN+rVV10 is typically 20 to 30% too narrow, by our tests.", "With spin–orbit coupling a gap in r²SCAN+rVV10 is usually too narrow, so it needn't be nearer the real one than the gap without."], "values": {"filled_shells": {"Cs 5p": {"electrons_per_atom": 6.0, "centre_eV": -7.21, "lower_mark_eV": -7.4, "upper_mark_eV": -7.1}, "La 5d": {"electrons_per_atom": 1.7, "centre_eV": null, "lower_mark_eV": null, "upper_mark_eV": -0.6}, "La 4f": {"electrons_per_atom": 0.2, "centre_eV": -0.93, "lower_mark_eV": -1.9, "upper_mark_eV": -0.1}, "Te 5s": {"electrons_per_atom": 1.7, "centre_eV": -9.36, "lower_mark_eV": -9.6, "upper_mark_eV": -9.2}, "Te 5p": {"electrons_per_atom": 4.7, "centre_eV": -0.89, "lower_mark_eV": -2.0, "upper_mark_eV": -0.1}, "Br 4p": {"electrons_per_atom": 5.6, "centre_eV": -1.75, "lower_mark_eV": -2.5, "upper_mark_eV": -1.2}}, "shares_within_0.3_eV_of_the_valence_band_top_percent": {"Te 5p": 75, "Br 4p": 16, "La 5d": 5, "La 4f": 3, "the rest": 2}, "shares_within_0.3_eV_of_the_conduction_band_bottom_percent": {"La 5d": 90, "La 4f": 4, "Te 5p": 3, "the rest": 3}, "shares_of_the_highest_filled_state_percent": {"Te 5p": 83, "Br 4p": 9, "La 4f": 3, "La 5d": 3, "the rest": 2}, "shares_of_the_lowest_empty_state_percent": {"La 5d": 97, "the rest": 3}}, "structure": {"cell": {"a": 4.606, "b": 19.651, "c": 9.191}, "sites": [["Cs", "4c", 0, 0.291, 0.25], ["La", "4a", 0, 0, 0], ["Te", "4c", 0, 0.4939, 0.25], ["Br", "8f", 0, 0.1477, 0.014]], "relaxed_in": "r²SCAN+rVV10", "starting_structure": "a calculated one from the Alexandria database"}, "ground_state": {"method": "r²SCAN+rVV10", "program": "our DFT code", "energy_above_hull_meV_per_atom": 87, "magnetic_order": "none"}, "notes_on_the_results": {"notes": ["Part of La 5d lies far down, among the s bands, which pull its lower mark down to −9.5 eV, and can pull its centre too, which comes out at −2.26 eV, so neither is given as a value.", "The highest energy at which Cs 5p holds most of the states is −7.10 eV, and the next band begins 4.35 eV above that."]}, "run_times": {"this_property": ["Our DFT code, r²SCAN+rVV10 single point with density of states (10 atoms, 108 k-points, 1,014-point k-mesh for the density of states): 60 s on 16 vCPUs (Intel Xeon)."]}}